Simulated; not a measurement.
{"formula": "Ag2GeO3", "space_group": "P2_12_12_1", "property": "point defect", "of": {"defect": "interstitial Ge"}, "method": {"name": "r²SCAN supercell at one k-point, searched from several starting structures in PBEsol, corrected for its size, and set against HSE06's band edges", "program": "VASP 6.6.1, with our DFT code for the band edges and the permittivity, and pydefect 0.10.1 for the correction", "known_error": "This sort of defect wasn't checked systematically, but donors' levels deeper than 0.1 eV were 0.4 eV from measured ones on average, and anion vacancies' 0.6 eV; formation energies were 0.5 eV off for Schottky and Frenkel pairs, nearly all in halides, and a like calculation of neutral oxygen vacancies was 0.8 eV off."}, "notes": ["Charges from +4 to 0 were calculated, in a supercell of 96 atoms whose images lie 11.6 Å apart. There, at one mean-value k-point, away from Γ, VASP relaxed 18 defect structures with PBEsol, and then, with r²SCAN, the best at each charge that the defect held. A relaxation stops, often at its first step in the second functional, once it is predicted to gain under 4 meV more in the first or 8 meV in the second, and that gain is counted. One that runs out of steps may have up to 50 meV left. The size correction (after Kumagai and Oba) uses a static permittivity of 9.2 to 9.7 by axis, from our DFT code's perturbation theory with r²SCAN. That functional gives this crystal a direct gap of only 0.51 eV, so the permittivity is a rough one, from a coarse k-mesh that avoids the points of high symmetry.", "By these energies the crystal can't form from O₂ at 1000 K and 1 bar (−1.10 eV for O), so, of the growths that its competing phases allow, the one that needs the least of that gas is taken, whether or not it is the best. These energies put the crystal 15 meV per atom above its competing phases of other formulas, which is within the functional's error, so it is taken as level with them, which narrows the chemical potentials' range or fixes them. From its element at 0 K, whatever else that would form, it costs 4.70 eV less.", "Only its likeliest places were calculated, so a lower one may have been missed. Only the nearest neighbours are listed, so longer bonds may be left out.", "The remaining notes are on the crystal's structure and ground state.", "r²SCAN puts Cu's and Ag's filled d levels too high, so such a compound's gap is typically 0.8 to 1.5 eV too narrow, and can close."], "caution": "Some of these results are doubtful; see the notes after them.", "structure": {"cell": {"a": 4.655, "b": 6.985, "c": 10.569}, "sites": [["Ag", "4a", 0.0174, 0.1039, 0.2729], ["Ag", "4a", 0.0905, 0.1292, 0.6245], ["Ge", "4a", 0.019, 0.6319, 0.5646], ["O", "4a", 0.1516, 0.9154, 0.959], ["O", "4a", 0.1945, 0.6436, 0.7107], ["O", "4a", 0.2279, 0.3282, 0.9404]], "relaxed_in": "r²SCAN", "starting_structure": "a calculated one from the Materials Project"}, "values": {"host_band_gap_eV": 1.31, "stable_charges": [2, 1], "further_charges_may_be_stable": true, "transition_levels": [{"charges": "+2/+1", "above_valence_band_eV": null, "below_conduction_band_eV": null}], "formation_energy_with_fermi_level_at_valence_band_top_eV": {"+2": 3.35, "+1": null}, "formation_energy_with_fermi_level_in_mid_gap_eV": 4.67, "growth_for_these_energies": {"chemical_potentials_from_elements_at_0_K_eV": {"Ge": -4.7}, "in_equilibrium_with": ["the phases into which the crystal would decompose, in its place", "solid GeO₂ from the Materials Project", "solid Ag₅GeO₄ from the Materials Project"]}}, "ground_state": {"method": "r²SCAN", "program": "our DFT code", "energy_above_hull_meV_per_atom": 15, "magnetic_order": "none"}, "notes_on_the_results": {"notes": ["Aligned by the mean electrostatic potential, HSE06's valence-band top lies 0.71 eV below r²SCAN's, and its conduction-band bottom 0.19 eV above r²SCAN's, whose gap is 0.41 eV with the supercell's settings. Unless it is said below, a deep level stays put while those edges move, so its depth changes by that edge's shift.", "The level (+2/+1) isn't settled: at a charge of +1, no state was found that holds its electron, but with a calculated band mass of 0.55 free-electron masses that would be bound too tightly for a hydrogen-like model. It isn't known whether the defect can turn negative.", "At a charge of +2, it has 2 O at 1.87 Å.", "These further numbers aren't settled. By r²SCAN's own states, at +2, +1 and 0, the metastable (+1/0) lies 0.54 eV below the conduction-band bottom, and (+2/+1) lies 1.68 eV inside the conduction band.", "Whether a charge more negative than +1 is stable isn't known, since that turns on an energy that this method can't give.", "These numbers aren't settled, and are only for information. With the Fermi level at the valence-band top, the formation energy came out at 4.41 eV or less at a charge of +1 and 5.64 eV or less at 0. A bound isn't a run's energy, but that of the next charge with a weakly bound carrier added."]}, "run_times": {"this_property": ["Our DFT code, r²SCAN single point (24 atoms, 36 k-points): 24 s on 4 vCPUs (AMD EPYC).", "Our DFT code, HSE06 single point with band energies (24 atoms, 64 k-points, bands at 1 k-point): 2.7 min on 32 vCPUs (AMD EPYC).", "Our DFT code, r²SCAN single point with band energies (24 atoms, 64 k-points, bands at 4 k-points): 1.7 min on 4 vCPUs (Intel Xeon).", "Our DFT code, r²SCAN DFPT permittivity and Born charges with their ground state (24 atoms, 30 k-points): 5.7 min on 16 vCPUs (AMD EPYC).", "Our DFT code, r²SCAN DFPT Γ-point phonons with their ground state (24 atoms, 30 k-points): 79 min on 16 vCPUs (AMD EPYC).", "pydefect, finite-size charge corrections, 15 runs: 2 to 3 s each on 4 vCPUs (AMD EPYC), summing to 31 s.", "Its runs, timed or not, include those on the perfect crystal, and any on an element, but not those behind its hull of competing phases."]}}